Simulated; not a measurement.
{"formula": "Rb3VSe4", "space_group": "I-43m", "property": "band gap", "method": {"name": "HSE06, without phonons or spin–orbit coupling, but for the values that name the coupling", "program": "dft", "known_error": "We have no test on such crystals, and in our tests on other compounds of early transition metals HSE06 was usually wider than the measured gap, mostly an edge of absorption, by 0.4 to 1.0 eV."}, "caution": "The crystal's structure or ground state is in some doubt; see the notes after the results.", "values": {"band_gap_eV": 2.11, "gap_type": "direct", "valence_top_at": "H", "conduction_bottom_at": "H", "least_direct_gap_eV": 2.11, "band_gap_with_spin_orbit_eV": 2.04}, "structure": {"cell": {"a": 8.141}, "sites": [["Rb", "6b", 0, 0.5, 0.5], ["V", "2a", 0, 0, 0], ["Se", "8c", 0.1624, 0.1624, 0.1624]], "relaxed_in": "r²SCAN+rVV10", "starting_structure": "a calculated one, made by putting other elements into a structure from the Materials Project or the Crystallography Open Database and relaxing it with the learned potential PET-OMat"}, "ground_state": {"method": "r²SCAN+rVV10", "program": "dft", "energy_above_hull_meV_per_atom": 66, "band_gap_eV": 1.45, "magnetic_order": "none"}, "notes_on_the_results": {"notes": ["The gap with spin–orbit coupling is HSE06's, less the 0.07 eV that the coupling takes from the gap in r²SCAN on this structure.", "The remaining notes are on the crystal's structure and ground state.", "The crystal lies 66 meV per atom above another structure of this formula, one from Alexandria in space group Pnma."]}, "run_times": {"this_property": ["HSE06 single point (8 atoms, 4×4×4 k-mesh): 18 s on 16 vCPUs (Intel Xeon).", "r²SCAN single point, 2 runs (8 atoms): 14 s (6×6×6 k-mesh) and 17 s (32 k-points) on 4 vCPUs (Intel Xeon).", "r²SCAN single point with band energies, 2 runs (8 atoms, 32 k-points): 9 s (bands at 2 k-points) and 15 s (bands at 19 k-points) on 4 vCPUs (Intel Xeon).", "r²SCAN+SOC single point with band energies (8 atoms, 32 k-points, with a search for the band edges over many further k-points): 22 s on 16 vCPUs (Intel Xeon).", "Together these used 14 vCPU-minutes.", "Of these, the runs added for a study of the band edges with spin–orbit coupling (methods run: r²SCAN, r²SCAN+SOC) used 9.5 vCPU-minutes.", "A calculation may also rest on runs that weren't added for it."]}}